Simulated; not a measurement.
{"formula": "Eu2Mn5Al12", "space_group": "R-3m", "property": "dilute substitutional solute", "of": {"solute": "Si"}, "method": {"name": "r²SCAN supercell, relaxed in a fixed cell and corrected for its strain", "program": "dft", "known_error": "In pure non-magnetic metals, plain r²SCAN missed 22 measured heats of solution by 0.13 eV on average and up to 0.5, 32 changes of volume by 0.6 Å³ and up to 3.8, with transition metals' the worst, and 18 bindings with a vacancy by 0.07 eV and up to 0.2, and all three heats at saturation were 0.3 to 0.7 eV too high; no compound was checked; no magnet was checked in this functional."}, "notes": ["An element's sites are numbered in the order in which the structure lists them.", "The remaining notes are on the crystal's structure and ground state.", "r²SCAN puts Eu's filled 4f levels too high, which narrows the gap of a compound of divalent Eu or closes it, and its volume can be 5% too small.", "r²SCAN can give a metal moments that are too large, or that the real one lacks, and can choose the wrong order."], "caution": "Some of these results are doubtful; see the notes after them.", "structure": {"cell": {"a": 9.122, "c": 13.348}, "sites": [["Eu", "6c", 0, 0, 0.3459], ["Mn", "6c", 0, 0, 0.0989], ["Mn", "9d", 0.5, 0, 0.5], ["Al", "18f", 0.285, 0, 0], ["Al", "18h", 0.1574, 0.8426, 0.1827]], "relaxed_in": "r²SCAN", "starting_structure": "a calculated one from the Materials Project"}, "values": {"replaces": "Mn", "site": ["Mn", "6c", 0, 0, 0.0989], "heat_of_solution_from_its_element_eV": -0.08, "chemical_potential_of_the_replaced_atom_for_that_heat_from_its_element_eV": -0.49, "heat_of_solution_at_saturation_eV": 0.44, "change_of_volume_Å3_per_solute_atom": -2.7, "solute_moment_μB": -0.1}, "ground_state": {"method": "r²SCAN", "program": "dft", "energy_above_hull_meV_per_atom": 19, "magnetic_order": "ferrimagnetic", "kind_of_order_is_decided_in_this_method": false}, "notes_on_the_results": {"notes": ["One atom of Si took the place of one of Mn or Al or Eu in a ferrimagnetic supercell of 76 atoms that repeats every 11.4 Å, and the atoms were relaxed in the fixed cell. Each of eight unlike sites was calculated.", "Its heat of solution on Mn1 is −0.08 eV, counted from Si (space group Fd-3m), so dissolving it gives off heat. That is for the growth of the host that favours the solute most, with a chemical potential, counted from the element at 0 K, of −0.49 eV for Mn, in equilibrium with solid Mn₃Al₅ from Alexandria and solid MnAl from the Materials Project. The heat would be 0.04 eV on Al2, 0.05 eV on Al1, 0.12 eV on Al2, 0.50 eV on Mn1, 0.58 eV on Mn2, 2.17 eV on Eu and 2.35 eV on Eu, in the growth that favours each. At saturation the heat on Mn1 is 0.44 eV, with chemical potentials, counted from the elements at 0 K, of −0.52 eV for Si and −0.49 eV for Mn, in equilibrium with solid EuAl₂ from the Materials Project, solid Mn₃Al₅ from Alexandria, solid MnAl from the Materials Project and solid EuAlSi from the Materials Project. That heat depends on how stable solid Mn₃Al₅ really is, for which only a predicted structure was used. The higher the heat at saturation, the less dissolves.", "With the Si on Mn1, relaxing moves the nearest atoms: 4 Mn by 0.02 to 0.12 Å inwards; 9 Al by 0.02 Å outwards on average. The Si ends 0.07 Å off the site, and as nearest neighbours has 4 Mn at 2.58 to 2.68 Å and 9 Al at 2.73 to 3.03 Å. By the cell's stress and the host's bulk modulus, each atom of Si would shrink the crystal by 2.7 Å³, or 16% of a mean atom's volume. The Si has a moment of 0.11 μB, against the host's. It changes the crystal's net moment by +3.40 μB.", "On Al2 the Si would change the volume by −4.7 Å³, has next to no moment, and has 3 Mn at 2.49 to 2.71 Å and 6 Al at 2.76 to 2.86 Å. On Al1 it would change the volume by −5.0 Å³, has next to no moment, and has 4 Mn at 2.50 to 2.88 Å and 6 Al at 2.54 to 2.92 Å. On Al2 it would change the volume by −4.6 Å³, has next to no moment, and has 3 Mn at 2.46 to 2.58 Å and 6 Al at 2.70 to 2.88 Å. On Mn1 it would change the volume by −3.1 Å³, has next to no moment, and has 4 Mn at 2.65 to 2.73 Å, 9 Al at 2.72 to 3.00 Å and 1 Eu at 3.13 Å. On Eu it would change the volume by −6.8 Å³, ends 0.97 Å off the site, has next to no moment, and has 1 Mn at 2.37 Å and 3 Al at 2.74 Å.", "No site between the atoms was calculated. Each cell was relaxed again after the Si had been pushed 0.3 Å off its place, so that no symmetry could hold it. That lowered the cell's energy by 0.03 eV for the lone Si on Eu, and the results above are for that form. A lower form may still have been missed. Zero-point motion and the entropy of vibrations are left out.", "The remaining notes are on the crystal's structure and ground state.", "The magnetic order is undecided, since the lowest states are too close to rank with confidence.", "In its magnetic order, a distortion shifts atoms by up to 0.08 Å, which is averaged out in the structure that is given."]}, "run_times": {"this_property": ["Choice of a supercell: 3 s on 16 vCPUs (AMD EPYC).", "r²SCAN single point, 12 runs (spin-polarised): from 34 s (19 atoms, 500 k-points) to 16 min (76 atoms, 5×5×5 k-mesh) on 16 vCPUs, summing to 79 min.", "r²SCAN relaxation in a fixed cell, 25 runs (76 atoms, 3×3×3 k-mesh, spin-polarised): from 96 s (5 steps) to 9.0 min (6 steps) on 16 vCPUs, summing to 2.2 h.", "Together these used 56 vCPU-hours.", "Its runs, timed or not, include those on the perfect crystal, but not any shared ones behind its elements' energies and its competing phases."]}}